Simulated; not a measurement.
{"formula": "V5Zn", "space_group": "C2/m", "property": "magnetic ground state among collinear orders", "method": {"name": "r²SCAN", "program": "dft", "known_error": "On metals of V to Ni other than oxides and halides in our tests, it told rightly whether a magnet has a net moment or is an antiferromagnet in 82 of 96, made strong magnets' net moments 14% too large on average, and gave moments to 13 of 22 that have no magnetic order. Its competing phases and elements may have used any of our builds. Put on one zero, their energies agreed within 0.13 meV per atom in nine of ten, but about one magnetic run in fifty ended in another state."}, "caution": "Some of these results are doubtful; see the notes after them.", "values": {"magnetic_order": "none", "kind_of_order_is_decided_in_this_method": true, "net_moment_μB_per_formula_unit": 0.0}, "structure": {"cell": {"a": 9.286, "b": 3.151, "c": 5.73, "beta": 107.19}, "sites": [["V", "2a", 0, 0, 0], ["V", "4i", 0.329, 0, 0.6742], ["V", "4i", 0.3353, 0, 0.1613], ["Zn", "2c", 0, 0, 0.5]], "relaxed_in": "r²SCAN", "starting_structure": "a calculated one from the Alexandria database"}, "ground_state": {"method": "r²SCAN", "program": "dft", "energy_above_hull_meV_per_atom": 40}, "notes_on_the_results": {"notes": ["Another structure of this formula, one built by analogy with a form of Ba₅Zn, in space group Cmmm, lies 31 meV per atom below the crystal.", "No lower state came from starting with parallel or opposed spins. The first, coarse run had moments, which died in the relaxation."]}}